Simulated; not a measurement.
{"formula": "MgMnGe2O6", "space_group": "P2_1/c", "property": "orbital make-up of the electronic states", "method": {"name": "r²SCAN+U (U = 1.7 eV on Mn), with Löwdin's projections of the states", "program": "our DFT code", "known_error": "In our tests on eleven compounds of Cr to Ni, VASP's U, which acts on other orbitals than our DFT code's, gave the d states 1 to 9 points more of the valence edge, in one made the lowest empty state another band's, and moved the d states' centre up by up to 0.4 eV and the anion's p down by up to 0.6 in the five where those were compared, while another choice of orbitals often changes a share by 10 to 60% of itself."}, "notes": ["Our DFT code projects the states on free atoms' orbitals, made orthogonal by Löwdin's method, and our own script averages over energy, so counts and shares are approximate.", "A shell's centre is the mean energy of the middle 80% of its filled states, over all its element's atoms, and its marks are the means around their 10% and 90% points. Its count includes its share of the bonds, so a formally empty shell has one too.", "What a shell has below the lowest energy that is counted, as in the 2s bands of N, O and F, is left out, so its count can be short.", "Energies are from the valence-band top, and states are counted down to −12 eV, or −17 for Ge 4s. A shell may have gaps between its marks, so its centre is a mean and needn't be a level. Weight in a distant band can pull a mark far out, and the centre too.", "The U lowers the filled states of the shell that it acts on and raises the empty ones, so these figures depend on its size.", "The shares of the highest filled and the lowest empty state are means over any states that are degenerate with them. Those within 0.3 eV can differ, since a flatter band nearby can outweigh that state.", "The remaining notes are on the crystal's structure and ground state.", "In our tests on oxides of divalent Mn or Ni, the gap in r²SCAN with a U was mostly too narrow, by up to 1.8 eV.", "r²SCAN+U can choose the wrong magnetic order, or give one to a crystal that really has none."], "caution": "Some of these results are doubtful; see the notes after them.", "values": {"filled_shells": {"Mn 3d": {"electrons_per_atom": 5.2, "centre_eV": -2.17, "lower_mark_eV": -4.9, "upper_mark_eV": -0.2}, "Ge 4s": {"electrons_per_atom": 0.5, "centre_eV": -8.92, "lower_mark_eV": -9.9, "upper_mark_eV": -6.5}, "Ge 4p": {"electrons_per_atom": 1.0, "centre_eV": -5.8, "lower_mark_eV": -7.5, "upper_mark_eV": -3.6}, "O 2p": {"electrons_per_atom": 5.1, "centre_eV": -4.15, "lower_mark_eV": -7.2, "upper_mark_eV": -2.2}}, "shares_within_0.3_eV_of_the_valence_band_top_percent": {"Mn 3d": 57, "O 2p": 37, "Ge 4p": 2, "Ge 4s": 1, "the rest": 4}, "shares_within_0.3_eV_of_the_conduction_band_bottom_percent": {"Ge 4s": 30, "O 2p": 13, "Ge 4p": 2, "the rest": 55}, "shares_of_the_highest_filled_state_percent": {"Mn 3d": 55, "O 2p": 40, "Ge 4p": 1, "the rest": 4}, "shares_of_the_lowest_empty_state_percent": {"Ge 4s": 29, "O 2p": 10, "Ge 4p": 1, "the rest": 60}}, "structure": {"cell": {"a": 9.848, "b": 9.178, "c": 5.415, "beta": 104.5}, "sites": [["Mg", "4e", 0.2419, 0.0114, 0.4484], ["Mn", "4e", 0.246, 0.6535, 0.4568], ["Ge", "4e", 0.0588, 0.1629, 0.8296], ["Ge", "4e", 0.4564, 0.1578, 0.2645], ["O", "4e", 0.1107, 0.1783, 0.1749], ["O", "4e", 0.124, 0.6571, 0.7473], ["O", "4e", 0.1417, 0.0205, 0.7255], ["O", "4e", 0.3618, 0.6562, 0.1683], ["O", "4e", 0.371, 0.5063, 0.7086], ["O", "4e", 0.3865, 0.2093, 0.5281]], "relaxed_in": "r²SCAN+U (U = 1.7 eV on Mn)", "starting_structure": "a calculated one from the Materials Project"}, "ground_state": {"method": "r²SCAN+U", "program": "our DFT code", "energy_above_hull_meV_per_atom": 21, "magnetic_order": "antiferromagnetic"}, "notes_on_the_results": {"notes": ["The rest of the states lies in shells that aren't named, such as most elements' outer s, or in no orbital, as between the atoms. At the conduction-band bottom it is so large that the named shells are a poor description. Most metals' empty p shells aren't projected on, so their neighbours' counts and shares take in part of that weight.", "The remaining notes are on the crystal's structure and ground state.", "The crystal lies 21 meV per atom above another structure of this formula, one built by analogy with a form of CaMgGe₂O₆, in space group C2/c."]}, "run_times": {"this_property": ["Our DFT code, r²SCAN+U single point with density of states (40 atoms, 45 k-points, 396-point k-mesh for the density of states, spin-polarised): 8.8 min on 16 vCPUs (Intel Xeon)."]}}